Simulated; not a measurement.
{"formula": "BaLaMg10", "space_group": "Pmmm", "property": "plasma frequency and Fermi velocity", "method": {"name": "r²SCAN", "program": "The DFT code and BoltzTraP2 26.3.1", "known_error": "In our tests on 28 metals, its plasma frequencies missed the measured ones by 13% in the median and were mostly too high, most of all in the magnets Fe and FeSn, at 1.7 and 2.6 times the measured."}, "notes": ["BoltzTraP2 interpolated the bands from 1936 irreducible k-points. The sums over the Fermi surface are at 300 K, without spin–orbit coupling. The plasma frequency is Drude's, unscreened. All electrons are taken to have one mean free path λ, which isn't calculated. Correlations that make electrons heavier are left out."], "values": {"plasma_frequency_eV": 3.41, "rms_fermi_velocity_1e5_m_per_s": 4.66, "resistivity_times_mean_free_path_1e-16_ohm_m2": 21.2, "lowest_plasma_frequency_eV": 2.86, "highest_plasma_frequency_eV": 4.21, "resistivity_times_mean_free_path_along_best_axis_1e-16_ohm_m2": 14.6, "resistivity_times_mean_free_path_along_worst_axis_1e-16_ohm_m2": 28.5}, "structure": {"cell": {"a": 5.008, "b": 6.189, "c": 10.722}, "sites": [["Ba", "1a", 0, 0, 0], ["La", "1g", 0, 0.5, 0.5], ["Mg", "1d", 0.5, 0, 0.5], ["Mg", "1f", 0.5, 0.5, 0], ["Mg", "2q", 0, 0, 0.3398], ["Mg", "2r", 0, 0.5, 0.1751], ["Mg", "4v", 0.5, 0.2567, 0.2606]], "relaxed_in": "r²SCAN", "starting_structure": "a calculated one from the Alexandria database"}, "ground_state": {"method": "r²SCAN", "program": "dft", "energy_above_hull_meV_per_atom": 21, "magnetic_order": "none"}, "notes_on_the_results": {"notes": ["The plasma frequency is 4.21 eV along a, 2.98 along b and 2.86 along c, with a root mean square of 3.41. On their own k-mesh, these sums have 0.57 states per eV and atom at the Fermi level.", "The resistivity times λ is 14.6 × 10⁻¹⁶ Ω m² along a, 26.3 along b and 28.5 along c, with a harmonic mean of 21.2."]}, "run_times": {"this_property": ["r²SCAN single point with band energies, 9 runs (12 atoms, 144 k-points): from 9 s (bands at 56 k-points) to 72 s (bands at 1,936 k-points) on 16 vCPUs (AMD EPYC), summing to 3.7 min.", "BoltzTraP2, band interpolation and Boltzmann transport, 5 runs (12 atoms): from 4 s (9 bands, 56 irreducible k-points) to 23 s (10 bands, 1,936 irreducible k-points) on 4 vCPUs (AMD EPYC), summing to 40 s.", "Together these used 62 vCPU-minutes."]}}